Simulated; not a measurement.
{"formula": "Mg5Pd4In", "space_group": "P4/mmm", "property": "orbital make-up of the electronic states", "method": {"name": "r²SCAN, with Löwdin's projections of the states", "program": "our DFT code", "known_error": "In our tests on 61 crystals, our DFT code and VASP agreed within 0.05 eV on a centre and 1 point on a share nine times in ten, but another choice of orbitals often changes a share by 10 to 60% of itself, and typically moves a centre by 0.1 eV, or by 0.3 for an early metal's d and 0.7 for a metal's p."}, "notes": ["Our DFT code projects the states on free atoms' orbitals, made orthogonal by Löwdin's method, and our own script averages over energy, so counts and shares are approximate.", "A shell's centre is the mean energy of the middle 80% of its filled states, over all its element's atoms, and its marks are the means around their 10% and 90% points. Its count includes its share of the bonds, so a formally empty shell has one too.", "Energies are from the Fermi level, and states are counted down to −12 eV, or −17 for In 5s and In 5p. A shell may have gaps between its marks, so its centre is a mean and needn't be a level. Weight in a distant band can pull a mark far out, and the centre too.", "Densities of states are of both spins, and are converged to about 5%, except beside narrow peaks and in dips. Those at the Fermi level are averaged over about 0.1 eV, so beside a steep edge they take in its tail.", "These states are calculated without spin–orbit coupling, which would split In 5p."], "caution": "Some of these results are doubtful; see the notes after them.", "values": {"filled_shells": {"Pd 4d": {"electrons_per_atom": 9.7, "centre_eV": -3.28, "lower_mark_eV": -4.5, "upper_mark_eV": -2.2}, "In 5s": {"electrons_per_atom": 1.4, "centre_eV": -5.49, "lower_mark_eV": -8.6, "upper_mark_eV": -1.6}, "In 5p": {"electrons_per_atom": 2.8, "centre_eV": -2.98, "lower_mark_eV": -6.9, "upper_mark_eV": -0.5}}, "states_at_the_fermi_level_per_eV_per_atom": 0.36, "mean_states_per_eV_per_atom_in_ranges_from_the_fermi_level": {"−1.5 to 0 eV": 0.28, "−0.3 to 0 eV": 0.31, "0 to 0.3 eV": 0.34, "0 to 1.5 eV": 0.31}, "shares_at_the_fermi_level_percent": {"Pd 4d": 23, "In 5p": 12, "In 5s": 2, "the rest": 63}, "states_at_the_fermi_level_per_eV_per_atom_of_its_element": {"Pd 4d": 0.2, "In 5s": 0.077, "In 5p": 0.44}}, "structure": {"cell": {"a": 3.112, "c": 17.611}, "sites": [["Mg", "1a", 0, 0, 0], ["Mg", "2g", 0, 0, 0.1838], ["Mg", "2g", 0, 0, 0.3678], ["Pd", "2h", 0.5, 0.5, 0.0912], ["Pd", "2h", 0.5, 0.5, 0.2765], ["In", "1d", 0.5, 0.5, 0.5]], "relaxed_in": "r²SCAN", "starting_structure": "a calculated one from the Alexandria database"}, "ground_state": {"method": "r²SCAN", "program": "our DFT code", "energy_above_hull_meV_per_atom": 0, "magnetic_order": "none"}, "notes_on_the_results": {"notes": ["Within 1.5 eV of the Fermi level the density of states, per eV and atom and averaged over about 0.1 eV, is highest (0.36) at the lower end of that range. Within 1.5 eV of the Fermi level it is lowest (0.25) at −0.30 eV.", "The rest of the states lies in shells that aren't named, such as most elements' outer s, or in no orbital, as between the atoms. At the Fermi level it is so large that the named shells are a poor description. Most metals' empty p shells aren't projected on, so their neighbours' counts and shares take in part of that weight."]}, "run_times": {"this_property": ["Our DFT code, r²SCAN single point with density of states (10 atoms, 363 k-points, 1,764-point k-mesh for the density of states): 16 s on 16 vCPUs (AMD EPYC)."]}}